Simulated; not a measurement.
{"series": "infrared bands: dissociative adsorption, as the face changes (reaction: SiH₃CH₃(g) → SiH₃* + CH₃*; crystal: Si; cover of the other sites: H)", "what_changes": "the face", "about": "These values are gathered from the members' own records, and the series may have further members that aren't given here. A pair of members is compared in the methods that have both. The methods disagree on it if two put it in opposite orders, each by more than any stated margin, and it's otherwise too close to tell if one is within that margin. Signs are counted likewise. A percentage is null where the mean size is within the margin. Agreement between methods doesn't show that they're right.", "quantities": [{"quantity": "the harmonic wavenumber of the mean C–H stretch of CH₃ on A, after the step, in cm⁻¹", "methods_and_checks": ["Plane-wave PAW DFT on slabs in VASP 6.6.1, with each method's force constants at its own minimum, for the atoms around the named group alone. In the quantity's name, M stands for an added group's central atom, A for one of the face's own atoms other than C, N, O or a chalcogen, and Hal for a halogen. A mean is over r²SCAN+rVV10's modes of that motion, by our code's assignment, whatever their phase or intensity, so neither it nor a highest mode need be where a member's band peaks. The other methods' modes are matched to those. Anharmonicity, which these values lack, lowers a stretch of H by about 4%, or more if it's hydrogen-bonded. Against 31 measured bands of groups on semiconductors, r²SCAN+rVV10's wavenumbers (with anharmonicity for stretches of H, and otherwise harmonic) are a median 0.6% off, or 12 cm⁻¹, with 12 too high. 30 are within 6%, and the worst is 7% off. Of 23 differences of 20 cm⁻¹ or more between like bands, 23 have the right sign, and their median error is 30%. That passed our marks, which were a median of 2.5%, nine in ten within 6%, four signs in five, and differences to 50%."], "members": [{"member": "(001)-2×1, at the two atoms of one dimer (bare Si and bare Si)", "note": "Here it's the mean C–H stretch of CH₃ on Si.", "r²SCAN+rVV10": 3070.0, "rev-vdW-DF2": 2981.0, "PBEsol": 3010.0}, {"member": "(110), at two bonded surface atoms (bare Si and bare Si)", "note": "Here it's the mean C–H stretch of CH₃ on Si.", "r²SCAN+rVV10": 3078.0, "rev-vdW-DF2": 2990.0, "PBEsol": 3003.0}], "agreement": {"margin": 10.0, "all methods": {"on_each_member's_sign": {"agree": 2, "disagree": 0}, "on_each_pair's_order": {"agree": 0, "disagree": 0, "too_close_to_tell": 1}}, "rev-vdW-DF2 against r²SCAN+rVV10": {"on_each_member's_sign": {"agree": 2, "disagree": 0}, "on_each_pair's_order": {"agree": 0, "disagree": 0, "too_close_to_tell": 1}, "mean_difference": -88.5, "mean_absolute_difference_as_percent_of_the_mean_size": 2.9, "mean_absolute_difference_in_changes_between_members_as_percent_of_their_mean_size": null}, "PBEsol against r²SCAN+rVV10": {"on_each_member's_sign": {"agree": 2, "disagree": 0}, "on_each_pair's_order": {"agree": 0, "disagree": 0, "too_close_to_tell": 1}, "mean_difference": -67.5, "mean_absolute_difference_as_percent_of_the_mean_size": 2.2, "mean_absolute_difference_in_changes_between_members_as_percent_of_their_mean_size": null}}}, {"quantity": "the harmonic wavenumber of the mean M–H stretch of MH₃, after the step, in cm⁻¹", "methods_and_checks": ["Plane-wave PAW DFT on slabs in VASP 6.6.1, with each method's force constants at its own minimum, for the atoms around the named group alone. In the quantity's name, M stands for an added group's central atom, A for one of the face's own atoms other than C, N, O or a chalcogen, and Hal for a halogen. A mean is over r²SCAN+rVV10's modes of that motion, by our code's assignment, whatever their phase or intensity, so neither it nor a highest mode need be where a member's band peaks. The other methods' modes are matched to those. Anharmonicity, which these values lack, lowers a stretch of H by about 4%, or more if it's hydrogen-bonded. Against 31 measured bands of groups on semiconductors, r²SCAN+rVV10's wavenumbers (with anharmonicity for stretches of H, and otherwise harmonic) are a median 0.6% off, or 12 cm⁻¹, with 12 too high. 30 are within 6%, and the worst is 7% off. Of 23 differences of 20 cm⁻¹ or more between like bands, 23 have the right sign, and their median error is 30%. That passed our marks, which were a median of 2.5%, nine in ten within 6%, four signs in five, and differences to 50%."], "members": [{"member": "(001)-2×1, at the two atoms of one dimer (bare Si and bare Si)", "note": "Here it's the mean Si–H stretch of SiH₃ on Si.", "r²SCAN+rVV10": 2202.0, "rev-vdW-DF2": 2133.0, "PBEsol": 2137.0}, {"member": "(110), at two bonded surface atoms (bare Si and bare Si)", "note": "Here it's the mean Si–H stretch of SiH₃ on Si.", "r²SCAN+rVV10": 2210.0, "rev-vdW-DF2": 2142.0, "PBEsol": 2137.0}], "agreement": {"margin": 10.0, "all methods": {"on_each_member's_sign": {"agree": 2, "disagree": 0}, "on_each_pair's_order": {"agree": 0, "disagree": 0, "too_close_to_tell": 1}}, "rev-vdW-DF2 against r²SCAN+rVV10": {"on_each_member's_sign": {"agree": 2, "disagree": 0}, "on_each_pair's_order": {"agree": 0, "disagree": 0, "too_close_to_tell": 1}, "mean_difference": -68.5, "mean_absolute_difference_as_percent_of_the_mean_size": 3.1, "mean_absolute_difference_in_changes_between_members_as_percent_of_their_mean_size": null}, "PBEsol against r²SCAN+rVV10": {"on_each_member's_sign": {"agree": 2, "disagree": 0}, "on_each_pair's_order": {"agree": 0, "disagree": 0, "too_close_to_tell": 1}, "mean_difference": -69.0, "mean_absolute_difference_as_percent_of_the_mean_size": 3.1, "mean_absolute_difference_in_changes_between_members_as_percent_of_their_mean_size": null}}}, {"quantity": "the harmonic wavenumber of the highest heavy-atom stretch of CH₃ on A, after the step, in cm⁻¹", "methods_and_checks": ["Plane-wave PAW DFT on slabs in VASP 6.6.1, with each method's force constants at its own minimum, for the atoms around the named group alone. In the quantity's name, M stands for an added group's central atom, A for one of the face's own atoms other than C, N, O or a chalcogen, and Hal for a halogen. A mean is over r²SCAN+rVV10's modes of that motion, by our code's assignment, whatever their phase or intensity, so neither it nor a highest mode need be where a member's band peaks. The other methods' modes are matched to those. Anharmonicity, which these values lack, lowers a stretch of H by about 4%, or more if it's hydrogen-bonded. Against 31 measured bands of groups on semiconductors, r²SCAN+rVV10's wavenumbers (with anharmonicity for stretches of H, and otherwise harmonic) are a median 0.6% off, or 12 cm⁻¹, with 12 too high. 30 are within 6%, and the worst is 7% off. Of 23 differences of 20 cm⁻¹ or more between like bands, 23 have the right sign, and their median error is 30%. That passed our marks, which were a median of 2.5%, nine in ten within 6%, four signs in five, and differences to 50%."], "members": [{"member": "(001)-2×1, at the two atoms of one dimer (bare Si and bare Si)", "note": "Here it's the highest heavy-atom stretch of CH₃ on Si.", "r²SCAN+rVV10": 690.0, "rev-vdW-DF2": 668.0, "PBEsol": 681.0}, {"member": "(110), at two bonded surface atoms (bare Si and bare Si)", "note": "Here it's the highest heavy-atom stretch of CH₃ on Si.", "r²SCAN+rVV10": 684.0, "rev-vdW-DF2": 663.0, "PBEsol": 676.0}], "agreement": {"margin": 10.0, "all methods": {"on_each_member's_sign": {"agree": 2, "disagree": 0}, "on_each_pair's_order": {"agree": 0, "disagree": 0, "too_close_to_tell": 1}}, "rev-vdW-DF2 against r²SCAN+rVV10": {"on_each_member's_sign": {"agree": 2, "disagree": 0}, "on_each_pair's_order": {"agree": 0, "disagree": 0, "too_close_to_tell": 1}, "mean_difference": -21.5, "mean_absolute_difference_as_percent_of_the_mean_size": 3.1, "mean_absolute_difference_in_changes_between_members_as_percent_of_their_mean_size": null}, "PBEsol against r²SCAN+rVV10": {"on_each_member's_sign": {"agree": 2, "disagree": 0}, "on_each_pair's_order": {"agree": 0, "disagree": 0, "too_close_to_tell": 1}, "mean_difference": -8.5, "mean_absolute_difference_as_percent_of_the_mean_size": 1.2, "mean_absolute_difference_in_changes_between_members_as_percent_of_their_mean_size": null}}}, {"quantity": "the harmonic wavenumber of the mean umbrella of CH₃ on A, after the step, in cm⁻¹", "methods_and_checks": ["Plane-wave PAW DFT on slabs in VASP 6.6.1, with each method's force constants at its own minimum, for the atoms around the named group alone. In the quantity's name, M stands for an added group's central atom, A for one of the face's own atoms other than C, N, O or a chalcogen, and Hal for a halogen. A mean is over r²SCAN+rVV10's modes of that motion, by our code's assignment, whatever their phase or intensity, so neither it nor a highest mode need be where a member's band peaks. The other methods' modes are matched to those. Anharmonicity, which these values lack, lowers a stretch of H by about 4%, or more if it's hydrogen-bonded. Against 31 measured bands of groups on semiconductors, r²SCAN+rVV10's wavenumbers (with anharmonicity for stretches of H, and otherwise harmonic) are a median 0.6% off, or 12 cm⁻¹, with 12 too high. 30 are within 6%, and the worst is 7% off. Of 23 differences of 20 cm⁻¹ or more between like bands, 23 have the right sign, and their median error is 30%. That passed our marks, which were a median of 2.5%, nine in ten within 6%, four signs in five, and differences to 50%."], "members": [{"member": "(001)-2×1, at the two atoms of one dimer (bare Si and bare Si)", "note": "Here it's the mean umbrella of CH₃ on Si.", "r²SCAN+rVV10": 1253.0, "rev-vdW-DF2": 1224.0, "PBEsol": 1195.0}, {"member": "(110), at two bonded surface atoms (bare Si and bare Si)", "note": "Here it's the mean umbrella of CH₃ on Si.", "r²SCAN+rVV10": 1249.0, "rev-vdW-DF2": 1219.0, "PBEsol": 1190.0}], "agreement": {"margin": 10.0, "all methods": {"on_each_member's_sign": {"agree": 2, "disagree": 0}, "on_each_pair's_order": {"agree": 0, "disagree": 0, "too_close_to_tell": 1}}, "rev-vdW-DF2 against r²SCAN+rVV10": {"on_each_member's_sign": {"agree": 2, "disagree": 0}, "on_each_pair's_order": {"agree": 0, "disagree": 0, "too_close_to_tell": 1}, "mean_difference": -29.5, "mean_absolute_difference_as_percent_of_the_mean_size": 2.4, "mean_absolute_difference_in_changes_between_members_as_percent_of_their_mean_size": null}, "PBEsol against r²SCAN+rVV10": {"on_each_member's_sign": {"agree": 2, "disagree": 0}, "on_each_pair's_order": {"agree": 0, "disagree": 0, "too_close_to_tell": 1}, "mean_difference": -58.5, "mean_absolute_difference_as_percent_of_the_mean_size": 4.7, "mean_absolute_difference_in_changes_between_members_as_percent_of_their_mean_size": null}}}, {"quantity": "the harmonic wavenumber of the mean umbrella of MH₃, after the step, in cm⁻¹", "methods_and_checks": ["Plane-wave PAW DFT on slabs in VASP 6.6.1, with each method's force constants at its own minimum, for the atoms around the named group alone. In the quantity's name, M stands for an added group's central atom, A for one of the face's own atoms other than C, N, O or a chalcogen, and Hal for a halogen. A mean is over r²SCAN+rVV10's modes of that motion, by our code's assignment, whatever their phase or intensity, so neither it nor a highest mode need be where a member's band peaks. The other methods' modes are matched to those. Anharmonicity, which these values lack, lowers a stretch of H by about 4%, or more if it's hydrogen-bonded. Against 31 measured bands of groups on semiconductors, r²SCAN+rVV10's wavenumbers (with anharmonicity for stretches of H, and otherwise harmonic) are a median 0.6% off, or 12 cm⁻¹, with 12 too high. 30 are within 6%, and the worst is 7% off. Of 23 differences of 20 cm⁻¹ or more between like bands, 23 have the right sign, and their median error is 30%. That passed our marks, which were a median of 2.5%, nine in ten within 6%, four signs in five, and differences to 50%."], "members": [{"member": "(001)-2×1, at the two atoms of one dimer (bare Si and bare Si)", "note": "Here it's the mean umbrella of SiH₃ on Si.", "r²SCAN+rVV10": 861.0, "rev-vdW-DF2": 832.0, "PBEsol": 806.0}, {"member": "(110), at two bonded surface atoms (bare Si and bare Si)", "note": "Here it's the mean umbrella of SiH₃ on Si.", "r²SCAN+rVV10": 866.0, "rev-vdW-DF2": 838.0, "PBEsol": 805.0}], "agreement": {"margin": 10.0, "all methods": {"on_each_member's_sign": {"agree": 2, "disagree": 0}, "on_each_pair's_order": {"agree": 0, "disagree": 0, "too_close_to_tell": 1}}, "rev-vdW-DF2 against r²SCAN+rVV10": {"on_each_member's_sign": {"agree": 2, "disagree": 0}, "on_each_pair's_order": {"agree": 0, "disagree": 0, "too_close_to_tell": 1}, "mean_difference": -28.5, "mean_absolute_difference_as_percent_of_the_mean_size": 3.3, "mean_absolute_difference_in_changes_between_members_as_percent_of_their_mean_size": null}, "PBEsol against r²SCAN+rVV10": {"on_each_member's_sign": {"agree": 2, "disagree": 0}, "on_each_pair's_order": {"agree": 0, "disagree": 0, "too_close_to_tell": 1}, "mean_difference": -58.0, "mean_absolute_difference_as_percent_of_the_mean_size": 6.7, "mean_absolute_difference_in_changes_between_members_as_percent_of_their_mean_size": null}}}, {"quantity": "the harmonic wavenumber of the highest heavy-atom stretch of MH₃, after the step, in cm⁻¹", "methods_and_checks": ["Plane-wave PAW DFT on slabs in VASP 6.6.1, with each method's force constants at its own minimum, for the atoms around the named group alone. In the quantity's name, M stands for an added group's central atom, A for one of the face's own atoms other than C, N, O or a chalcogen, and Hal for a halogen. A mean is over r²SCAN+rVV10's modes of that motion, by our code's assignment, whatever their phase or intensity, so neither it nor a highest mode need be where a member's band peaks. The other methods' modes are matched to those. Anharmonicity, which these values lack, lowers a stretch of H by about 4%, or more if it's hydrogen-bonded. Against 31 measured bands of groups on semiconductors, r²SCAN+rVV10's wavenumbers (with anharmonicity for stretches of H, and otherwise harmonic) are a median 0.6% off, or 12 cm⁻¹, with 12 too high. 30 are within 6%, and the worst is 7% off. Of 23 differences of 20 cm⁻¹ or more between like bands, 23 have the right sign, and their median error is 30%. That passed our marks, which were a median of 2.5%, nine in ten within 6%, four signs in five, and differences to 50%."], "members": [{"member": "(001)-2×1, at the two atoms of one dimer (bare Si and bare Si)", "note": "Here it's the highest heavy-atom stretch of SiH₃ on Si.", "r²SCAN+rVV10": 470.0, "rev-vdW-DF2": 454.0, "PBEsol": 457.0}, {"member": "(110), at two bonded surface atoms (bare Si and bare Si)", "note": "Here it's the highest heavy-atom stretch of SiH₃ on Si.", "r²SCAN+rVV10": 454.0, "rev-vdW-DF2": 438.0, "PBEsol": 444.0}], "agreement": {"margin": 10.0, "all methods": {"on_each_member's_sign": {"agree": 2, "disagree": 0}, "on_each_pair's_order": {"agree": 1, "disagree": 0}}, "rev-vdW-DF2 against r²SCAN+rVV10": {"on_each_member's_sign": {"agree": 2, "disagree": 0}, "on_each_pair's_order": {"agree": 1, "disagree": 0}, "mean_difference": -16.0, "mean_absolute_difference_as_percent_of_the_mean_size": 3.5, "mean_absolute_difference_in_changes_between_members_as_percent_of_their_mean_size": 0.0}, "PBEsol against r²SCAN+rVV10": {"on_each_member's_sign": {"agree": 2, "disagree": 0}, "on_each_pair's_order": {"agree": 1, "disagree": 0}, "mean_difference": -11.5, "mean_absolute_difference_as_percent_of_the_mean_size": 2.5, "mean_absolute_difference_in_changes_between_members_as_percent_of_their_mean_size": 18.8}}}]}